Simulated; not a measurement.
{"property": "how strain changes a hop's barrier", "host": "zircon-type ZrSiO4", "formula": "ZrSiO4", "defect": "S on a site of O paired with a vacancy of O", "symbol": "S_O–v_O", "method": "Plane-wave PAW DFT, in a supercell of 180 sites with one k-point away from Γ, Gaussian smearing of 0.01 eV and no symmetry, at 0 K and without vibrations, dispersion or spin–orbit coupling. The starts are the lowest form and the highest saddle of the lowest path for long-range travel that a search with elastic bands had found in r²SCAN, without strain and with an older build. That path keeps the vacancy within 4.2 Å of the guest. r²SCAN relaxed the atoms to 0.005 eV/Å without strain, and to 0.01 at each strain of the series. The saddle, to twice those forces, came from a minimum-mode search that tested its curvature and order once but not its ends, and was mostly followed by relaxations across that mode and our own Newton steps along it. HSE06, PBEsol and DD-r²SCAN each moved the atoms again, without strain. Each method has its own lattice and elastic constants, and its cutoff's middle is 570 eV in r²SCAN, 510 eV in HSE06, 510 eV in PBEsol and 570 eV in DD-r²SCAN. DD-r²SCAN is a dielectric-dependent global hybrid on r²SCAN, whose 25.7% of exact exchange is the inverse of r²SCAN's optical permittivity. Each relaxed cell was searched for lower electronic states. A strained one starts from the unstrained structure and magnetic order, so another form may come lower under strain. Dipoles come from the stress less the perfect supercell's, averaged over the defect's own symmetry.", "known_error": "This kind missed its check against measurements. The main methods missed five measured migration volumes, all small, by 93% of their mean size on average. Only one was in a host with a gap, germanium, where r²SCAN has the right sign but over twice the size. No saddle's anisotropy was checked. A migration volume can depend on the supercell's size, mostly in oxides and Ge. In r²SCAN a larger supercell changed 13 of 77 migration volumes by over 10% and 0.5 Å³, with a median of 19% among those. Ten of them were among the 32 in oxides, and two among the five in Ge.", "definitions": "Strain and stress are positive in tension. The conventional cell's a lies along x and its b in the plane of x and y, and tensors are listed as xx, yy, zz, yz, xz and xy. The elastic dipole is minus the formation energy's slope in the strain, with the atoms' chemical potentials fixed. The relaxation volume is that energy's slope in the pressure, where 1 Å³ is 6.24 meV/GPa. It's the crystal's change of volume at a fixed number of sites. An atom's listed neighbours are only its nearest, and may leave out bonds that are over about a tenth longer. So these volumes and the series leave out the new site that a vacancy's atom may take elsewhere, which its formation volume and enthalpy would include. The barrier is the saddle's energy over the lowest form's, which needn't lie beside it, and leaves out the defect's formation. The migration dipole is the saddle's less the mean over the lowest form's orientations, and a positive migration volume means that pressure raises the barrier. Under biaxial strain the crystal is a film on the named plane with a free face, and under uniaxial stress a bar along the named direction with free sides, both by linear elasticity. Slopes are for the printed orientation under each equivalent plane or direction. The series takes at each sign the one that lowers the energy most, as if the defect could turn, and does so for the form and the saddle separately, so it gives the easiest copy of this hop, which needn't be enough for long-range travel. The barrier's slopes hold only while a strain splits the lowest form's orientations by less than kT.", "notes": ["This charge needn't be the stable one at a given Fermi level.", "The series changes the barrier by more than the margin at which the search met another form and another path's top. No such rival was strained, so at the larger strains this needn't be the barrier to travel.", "PBEsol has no value for the saddle, since its spin was shared out differently.", "In r²SCAN the search for lower electronic states lowered the saddle by 0.09 eV, and the values are for that lower state."], "host_crystal": {"space_group": "I4_1/amd", "a_b_c_Å": {"r²SCAN": [6.623, 6.623, 5.988], "HSE06": [6.616, 6.616, 5.966], "PBEsol": [6.616, 6.616, 5.976], "DD-r²SCAN": [6.585, 6.585, 5.952]}, "volume_per_atom_Å3": {"r²SCAN": 10.94, "HSE06": 10.88, "PBEsol": 10.9, "DD-r²SCAN": 10.75}, "bulk_modulus_GPa": {"r²SCAN": 223, "HSE06": 223, "PBEsol": 217, "DD-r²SCAN": 238}, "elastic_constants_in_r²SCAN_GPa": {"C11": 417, "C12": 66, "C13": 154, "C33": 480, "C44": 110, "C66": 49}, "band_gap_eV": {"r²SCAN": 5.24, "HSE06": 6.49, "PBEsol": 4.7, "DD-r²SCAN": 7.79}, "gap_under_pressure_meV_per_GPa": {"r²SCAN": 27.6, "HSE06": 27.5, "PBEsol": 25.8, "DD-r²SCAN": 26.8}}, "lowest_form": {"charge": 0, "net_spin_μB": 0, "structure_in_r²SCAN": {"point_group_within_0.1_Å": "m", "in_words": "One S has 1 Si at 2.06 Å and 2 Zr at 2.44 to 2.47 Å, and lies 0.15 Å from a site of O, which in the perfect crystal has 3 neighbours at a mean 2.01 Å. A site of O, which in the perfect crystal has 3 neighbours at a mean 2.01 Å, is empty, with 1 Si at 1.27 Å, 1 Zr at 2.17 Å and 1 Zr at 2.41 Å from its middle. The host's other largest moves are Si by 0.67 Å, O by 0.34 Å and O by 0.34 Å.", "nearest_atoms_Å": ["S 0.00 -1.18 0.06", "Si 0.00 0.62 1.08", "Zr 0.00 3.31 -0.44", "Zr 0.00 -0.06 -2.14", "Zr 0.00 -3.54 -0.53", "O -1.22 0.28 2.18", "O 1.22 0.28 2.18"]}, "Bader_charges_and_volumes_in_r²SCAN": "S -1.28 e and 21.8 Å³; the perfect host's O -1.52 e and 13.3 Å³; the perfect host's Si +3.32 e and 2.8 Å³; the perfect host's Zr +2.77 e and 9.6 Å³", "elastic_dipole_eV": {"r²SCAN": [1.5, 17.8, 11.8, 7.8, 0.0, 0.0], "HSE06": [1.3, 17.7, 12.1, 7.8, 0.0, 0.0], "PBEsol": [0.5, 15.9, 10.2, 7.2, 0.0, 0.0], "DD-r²SCAN": [1.4, 19.0, 12.6, 8.3, 0.0, 0.0]}, "relaxation_volume_Å3": {"r²SCAN": 7.3, "HSE06": 7.2, "PBEsol": 6.4, "DD-r²SCAN": 7.2}}, "saddle": {"charge": 0, "net_spin_μB": 0, "structure_in_r²SCAN": {"point_group_within_0.1_Å": "1", "in_words": "One S has 1 Si at 2.02 Å and 2 Zr at 2.41 to 2.47 Å, and lies on a site of O, which in the perfect crystal has 3 neighbours at a mean 2.01 Å. One O lies between the sites, with 2 Si at 1.80 to 1.86 Å and 1 Zr at 2.19 Å. A site of O, which in the perfect crystal has 3 neighbours at a mean 2.01 Å, is empty, with 1 Si at 1.60 Å, 1 Zr at 2.31 Å and 1 Zr at 2.48 Å from its middle. A site of O, which in the perfect crystal has 3 neighbours at a mean 2.01 Å, is empty, with 1 Si at 1.41 Å and 2 Zr at 2.22 to 2.27 Å from its middle. The host's other largest moves are Zr by 0.38 Å and Si by 0.30 Å. The largest moments, in μB, are -0.22 on Si, 0.21 on Zr, 0.14 on Si and -0.11 on Zr.", "nearest_atoms_Å": ["O -0.40 -0.45 -0.68", "S 0.83 1.08 1.24", "Si -2.22 -0.85 -0.57", "Si 0.69 -0.96 -2.02", "Si 0.83 2.66 2.50", "Zr 0.89 -1.30 0.87", "Zr -2.50 -0.93 2.37", "Zr 0.81 2.58 -0.72"]}, "Bader_charges_and_volumes_in_r²SCAN": "S -1.31 e and 21.9 Å³; O -1.60 e and 13.3 Å³", "elastic_dipole_eV": {"r²SCAN": [0.7, 32.7, 11.3, 0.3, 3.2, -1.9], "HSE06": [1.0, 33.2, 11.0, 0.4, 3.3, -1.9], "DD-r²SCAN": [-0.5, 34.8, 11.8, 0.3, 3.3, -2.0]}, "relaxation_volume_Å3": {"r²SCAN": 11.2, "HSE06": 11.4, "DD-r²SCAN": 10.7}}, "hop": {"largest_moves_between_its_ends": "O by (2.1, 1.3, -1.5) Å", "barrier_eV": {"r²SCAN": 3.85, "HSE06": 3.97, "DD-r²SCAN": 4.19}, "migration_dipole_eV": {"r²SCAN": [-8.9, 23.0, -0.5, 0.3, 3.2, -1.9], "HSE06": [-8.5, 23.7, -1.1, 0.4, 3.3, -1.9], "DD-r²SCAN": [-10.7, 24.6, -0.8, 0.3, 3.3, -2.0]}, "migration_volume_Å3": {"r²SCAN": 3.9, "HSE06": 4.2, "DD-r²SCAN": 3.5}, "slopes_of_the_barrier": {"meV_per_%_of_biaxial_strain": {"(0 0 1)": {"r²SCAN": -144, "HSE06": -160, "DD-r²SCAN": -144}}, "meV_per_%_of_strain_under_uniaxial_stress": {"[1 0 0]": {"r²SCAN": 98, "HSE06": 92, "DD-r²SCAN": 117}, "[0 1 0]": {"r²SCAN": -236, "HSE06": -244, "DD-r²SCAN": -254}}}, "classical_rates_with_an_assumed_prefactor_of_1e13_per_s": {"at_400_°C": {"log10_of_hops_per_s": {"r²SCAN": -15.9, "HSE06": -16.7, "DD-r²SCAN": -18.4}, "factor_at_1_GPa_of_pressure": {"r²SCAN": 0.66, "HSE06": 0.64, "DD-r²SCAN": 0.68}, "range_of_the_methods_in_decades": 2.6}}}, "agreement_of_the_methods": "Each of the defect's volumes and slopes has 3 to 4 methods. Of the 6 that aren't close to zero, they agree on every sign, and their range is a median 11% of the largest size.", "series_in_r²SCAN": {"hydrostatic_pressure": {"volume_change_%": [-1.5, 0.0, 1.5], "pressure_GPa": [3.48, 0.0, -3.21], "lowest_form": {"change_in_formation_energy_meV": [148, 0, -156], "mean_distance_from_S_to_its_1_nearest_Si_Å": [2.058, 2.065, 2.073], "mean_distance_from_an_empty_site_of_O_to_its_neighbours_Å": [1.933, 1.952, 1.972]}, "saddle": {"change_in_formation_energy_meV": [226, 0, -240], "mean_distance_from_S_to_its_1_nearest_Si_Å": [2.011, 2.021, 2.032], "mean_distance_from_an_empty_site_of_O_to_its_neighbours_less_any_that_has_left_its_site_Å": [2.025, 2.047, 2.069]}, "barrier_eV": [3.932, 3.854, 3.769]}, "biaxial_strain_on_(0 0 1)": {"strain_%": [-2.0, -1.0, 0.0, 1.0, 2.0], "stress_GPa": [-8.51, -4.05, 0.0, 3.64, 6.89], "volume_change_per_unit_strain": 1.36, "lowest_form": {"change_in_formation_energy_meV": [221, 114, 0, -120, -244], "mean_distance_from_S_to_its_1_nearest_Si_Å": [2.05, 2.058, 2.065, 2.072, 2.077], "mean_distance_from_an_empty_site_of_O_to_its_neighbours_Å": [1.94, 1.946, 1.952, 1.958, 1.963]}, "saddle": {"change_in_formation_energy_meV": [415, 235, 0, -287, -620], "mean_distance_from_S_to_its_1_nearest_Si_Å": [2.005, 2.013, 2.021, 2.03, 2.039], "mean_distance_from_an_empty_site_of_O_to_its_neighbours_less_any_that_has_left_its_site_Å": [1.994, 2.02, 2.047, 2.077, 2.106]}, "barrier_eV": [4.047, 3.974, 3.854, 3.686, 3.478]}, "uniaxial_stress_along_[1 0 0]_unless_another_is_named": {"strain_%": [-1.0, 0.0, 1.0], "stress_GPa": [-3.81, 0.0, 3.53], "volume_change_per_unit_strain": 0.65, "lowest_form": {"direction": ["[1 0 0]", null, "[0 1 0]"], "change_in_formation_energy_meV": [-30, 0, -142], "mean_distance_from_S_to_its_1_nearest_Si_Å": [2.065, 2.065, 2.072], "mean_distance_from_an_empty_site_of_O_to_its_neighbours_Å": [1.955, 1.952, 1.96]}, "saddle": {"direction": ["[1 0 0]", null, "[0 1 0]"], "change_in_formation_energy_meV": [-58, 0, -299], "mean_distance_from_S_to_its_1_nearest_Si_Å": [2.019, 2.021, 2.028], "mean_distance_from_an_empty_site_of_O_to_its_neighbours_less_any_that_has_left_its_site_Å": [2.038, 2.047, 2.063]}, "barrier_eV": [3.826, 3.854, 3.697]}}, "run_times": ["r²SCAN relaxation and search for lower states of the perfect supercell, in the DFT code (180 atoms): 416 s on 8 vCPUs (AMD EPYC).", "r²SCAN relaxation and search for lower states, in the DFT code (179 atoms): 347 s on 8 vCPUs (AMD EPYC 9755).", "r²SCAN relaxations and searches for lower states under strain of the perfect supercell, in the DFT code, 4 runs (180 atoms): 612 to 976 s each on 8 vCPUs (AMD EPYC).", "r²SCAN relaxations and searches for lower states under strain, in the DFT code (179 atoms): 3,480 s on 8 vCPUs (AMD EPYC 9755).", "r²SCAN saddle search and search for lower states, in the DFT code (179 atoms): 5,901 s on 8 vCPUs (AMD EPYC 9755).", "r²SCAN saddle searches and searches for lower states under strain, in the DFT code (179 atoms): 20,063 s on 8 vCPUs (AMD EPYC 9755).", "HSE06 relaxation and search for lower states of the perfect supercell, in the DFT code (180 atoms): 40 s on one H100.", "HSE06 relaxation and search for lower states, in the DFT code (179 atoms): 37 s on one H100.", "HSE06 saddle search and search for lower states, in the DFT code (179 atoms): 62 s on one H100.", "PBEsol relaxation and search for lower states of the perfect supercell, in the DFT code (180 atoms): 130 s on 8 vCPUs (AMD EPYC).", "PBEsol relaxation and search for lower states, in the DFT code (179 atoms): 188 s on 8 vCPUs (AMD EPYC 9755).", "PBEsol saddle search and search for lower states, in the DFT code (179 atoms): 4,053 s on 8 vCPUs (AMD EPYC 9755).", "DD-r²SCAN relaxation and search for lower states of the perfect supercell, in the DFT code (180 atoms): 60 s on one H100.", "DD-r²SCAN relaxation and search for lower states, in the DFT code (179 atoms): 56 s on one H100.", "DD-r²SCAN saddle search and search for lower states, in the DFT code (179 atoms): 304 s on one H100."]}